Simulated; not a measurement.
{"material": "amorphous B₅₅Si₂₈H₁₇ at 1.849 g/cm³", "nominal_atomic_percent": {"B": 55.0, "H": 17.0, "Si": 28.0}, "how_its_cells_were_made": "Learned potentials (NEPs) cooled 6 melts of about 112 atoms (starting temperature 2100 to 2300 K) at 4.7 to 18 K/ps, at the stated density. Of several coolings of each, the amorphous one of lowest energy was annealed by the learned potential PET-MAD. The amorphous ones were 6 from NEP89. VASP, in r²SCAN+rVV10 without spin, then relaxed each glass's atoms at 0 K. Springs hindered gas molecules from forming while it was hot. The density is an input. So fast a quench leaves far more dangling bonds than a real film has, and the composition may really crystallise or unmix.", "cell": "Number 6 of 6. One cell's values scatter about the glass's.", "atoms_in_the_cell": {"B": 62, "H": 20, "Si": 32}, "structure": {"method": "A learned potential's quench, last relaxed in r²SCAN+rVV10 by our DFT code.", "cubic_cell_side_angstrom": 11.259, "positions_angstrom": {"B": [[9.02, 0.86, 10.91], [9.8, 10.46, 10.57], [1.7, 10.61, 1.31], [8.84, 6.09, 4.2], [9.77, 0.71, 7.97], [4.42, 5.01, 5.96], [4.04, 3.18, 5.95], [5.11, 9.79, 1.23], [6.91, 0.26, 8.82], [8.33, 9.36, 10.3], [8.07, 0.2, 7.59], [3.5, 8.29, 1.25], [10.89, 0.37, 3.66], [3.97, 10.87, 9.85], [8.72, 4.62, 1.12], [7.68, 6.64, 2.91], [3.04, 4.51, 5.08], [10.26, 0.78, 9.73], [1.38, 4.62, 5.87], [9.51, 9.34, 9.04], [9.12, 4.34, 4.0], [11.18, 9.91, 4.28], [2.91, 0.63, 1.32], [6.86, 10.37, 10.15], [4.7, 8.46, 11.24], [2.98, 8.29, 10.65], [5.16, 4.07, 7.27], [10.66, 10.67, 8.73], [9.43, 6.9, 2.73], [4.43, 5.63, 7.63], [8.48, 1.4, 9.14], [10.3, 5.5, 3.37], [1.45, 5.02, 7.57], [1.19, 3.36, 7.07], [3.96, 9.51, 2.65], [1.86, 9.35, 0.21], [2.56, 9.82, 9.79], [8.49, 6.39, 1.32], [7.25, 5.21, 1.94], [2.69, 2.29, 7.0], [4.18, 9.04, 9.62], [9.43, 10.32, 7.57], [2.38, 3.61, 8.44], [10.06, 5.65, 1.64], [2.8, 5.76, 6.42], [5.28, 9.98, 10.67], [2.43, 11.2, 10.96], [7.5, 5.03, 3.7], [9.69, 10.3, 3.8], [7.8, 9.84, 8.49], [8.04, 10.7, 0.11], [4.37, 0.14, 0.3], [4.33, 11.16, 2.1], [2.33, 9.2, 2.14], [8.12, 3.8, 2.6], [7.34, 0.77, 10.47], [4.19, 4.23, 8.68], [2.88, 5.4, 8.38], [2.73, 10.78, 2.71], [2.22, 3.21, 5.74], [9.86, 4.08, 2.4], [4.15, 2.65, 7.76]], "H": [[0.47, 4.98, 5.24], [7.64, 2.7, 2.55], [4.61, 2.45, 5.2], [5.14, 5.59, 5.21], [11.1, 5.84, 0.91], [8.33, 2.57, 8.96], [10.54, 1.29, 4.35], [3.07, 4.75, 3.91], [0.15, 2.82, 7.19], [10.66, 3.21, 2.18], [8.7, 4.11, 0.03], [2.71, 1.8, 1.5], [5.03, 0.62, 2.75], [9.33, 3.62, 4.92], [0.16, 5.69, 3.72], [10.28, 1.43, 7.19], [6.97, 1.89, 5.36], [6.6, 4.79, 4.42], [6.34, 3.89, 7.25], [9.3, 1.59, 0.57]], "Si": [[0.27, 6.5, 8.32], [2.05, 3.22, 10.42], [0.85, 8.32, 6.91], [1.56, 11.14, 4.33], [3.48, 6.24, 1.4], [6.79, 8.24, 3.91], [5.86, 6.91, 10.64], [7.73, 10.49, 3.93], [4.92, 0.78, 8.39], [5.54, 1.6, 10.83], [2.45, 0.3, 6.52], [2.58, 7.61, 5.48], [1.3, 10.16, 8.22], [8.41, 7.58, 5.56], [9.39, 7.31, 8.92], [4.55, 8.87, 4.59], [1.28, 8.39, 3.62], [4.48, 3.67, 10.6], [11.12, 9.6, 0.65], [4.75, 10.84, 6.12], [0.77, 1.32, 10.73], [2.16, 6.61, 9.9], [6.99, 0.48, 5.82], [5.48, 5.15, 0.89], [0.07, 0.62, 1.67], [7.33, 8.03, 7.63], [10.06, 9.23, 5.97], [5.2, 7.38, 8.43], [1.65, 5.17, 0.38], [7.03, 10.21, 1.78], [8.12, 7.41, 10.89], [10.37, 8.65, 2.68]]}}, "density": {"method": "It's an input.", "g_per_cm3": 1.85}, "pressure": {"method": "The static pressure at that density, in r²SCAN+rVV10 by our DFT code.", "known_error": "It was within 1.5 GPa of VASP's in 19 films. It depends on the quench, and isn't a prediction of a deposited film's stress.", "gpa": -2.5}, "thermal_conductivity": {"method": "Calculated by the harmonic theory of Allen and Feldman, in r²SCAN+rVV10 without spin, by our plane-wave PAW DFT code. That relaxed the cell's atoms again at its volume, to 0.003 eV/Å, and found its force constants by perturbation theory, at 500 eV and the k-point (¼, ¼, ¼). They were interpolated to 4×4×4 wavevectors. The long-ranged forces of the Born charges are left out in this cell, where the filled and empty levels at that k-point, which may be a defect's, lie within 0.5 eV, and the levels there are smeared by 0.05 eV. A mode's diffusivity sums its couplings to the others by the heat flux, and we gave that sum's delta function a Gaussian's standard deviation of 1.7 meV, which is four spacings of the lower half of the modes. The modes have Bose–Einstein statistics, and the structure is frozen at every temperature. Anharmonicity, the long free paths of sound waves, any electrons' heat and a film's interfaces are left out.", "known_error": "It failed its check, and can read far too low. For 17 films of silicon nitride, silicon and carbon at room temperature, it gave a median 0.7 of the measured value, and 0.4 to 1.0 for eight in ten. It told them apart no better than one constant does. Hydrogenated silicon came out at a third of the measured value, and a bulk diamond-like carbon at under a tenth. Three carbon films read 0.8 to 1.5 at room temperature, and 0.4 to 0.9 at 100 K.", "at_300_k_w_per_m_k": 0.478, "along_x_y_and_z_at_300_k_w_per_m_k": [0.618, 0.349, 0.467], "by_temperature_w_per_m_k": {"100 K": 0.255, "150 K": 0.351, "200 K": 0.412, "250 K": 0.451, "300 K": 0.478, "400 K": 0.51, "500 K": 0.528, "600 K": 0.539}}, "run_times": ["r²SCAN+rVV10 relaxation, perturbation theory and Allen–Feldman sums in our DFT code (114 atoms): 490 s on 16 vCPUs (AMD EPYC)."]}